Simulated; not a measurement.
{"formula": "RbYbBr3", "space_group": "Pnma", "property": "band gap under pressure", "method": {"name": "r²SCAN+rVV10, from cells of slightly less and more volume with the shape and atoms relaxed, at 0 K", "program": "dft", "known_error": "In our tests of r²SCAN on nine mostly stiff crystals without moments, the gap's dE/d ln V was on average 1.0 eV from the measured one and its dE/dP 7 meV per GPa, though a soft crystal's error per GPa can be many times that."}, "notes": ["The remaining notes are on the crystal's structure and ground state.", "r²SCAN binds trivalent Yb too weakly, by about 0.6 eV for each Yb atom beyond its usual error, and divalent YbCl₂ by 0.4, in our tests against measurement.", "r²SCAN puts ytterbium's filled 4f states too high, so the real gap may be much wider than r²SCAN's.", "With spin–orbit coupling a gap in r²SCAN+rVV10 is usually too narrow, so it needn't be nearer the real one than the gap without."], "caution": "Some of these results are doubtful; see the notes after them.", "values": {"gap_slope_with_pressure_meV_per_GPa": 122, "gap_slope_with_log_volume_eV": -2.76, "least_direct_gap_slope_with_log_volume_eV": -2.76, "hydrostatic_bulk_modulus_GPa": 22.7}, "structure": {"cell": {"a": 8.016, "b": 11.112, "c": 7.632}, "sites": [["Rb", "4c", 0.0715, 0.25, 0.4767], ["Yb", "4a", 0, 0, 0], ["Br", "4c", 0.4871, 0.25, 0.5842], ["Br", "8d", 0.198, 0.5422, 0.6931]], "relaxed_in": "r²SCAN+rVV10", "starting_structure": "a calculated one from the Materials Project"}, "ground_state": {"method": "r²SCAN+rVV10", "program": "dft", "energy_above_hull_meV_per_atom": 9, "band_gap_eV": 0.86, "band_gap_with_spin_orbit_eV": 0.31, "magnetic_order": "none"}, "notes_on_the_results": {"notes": ["With 2% less and more volume (steps of 0.02 in ln V), and the shape and atoms relaxed, the pressure changes by +0.47 and −0.44 GPa, which is a bulk modulus of 22.7 GPa. Each 1% of volume changes a by 0.18%, b by 0.26% and c by 0.56%.", "The r²SCAN+rVV10 gap changes by +57 meV when squeezed and by −54 meV when stretched, so dE/d ln V is −2.76 eV and dE/dP is 121.8 meV per GPa.", "The gap stays direct, so the least direct gap has nearly the same slope.", "Spin–orbit coupling more than halves the gap in r²SCAN+rVV10, so these values, which leave it out, may be far off.", "The remaining notes are on the crystal's structure and ground state.", "The crystal lies 9 meV per atom above another structure of this formula, one from Alexandria in space group Cmcm."]}, "run_times": {"this_property": ["r²SCAN+rVV10 relaxation in a fixed cell, 8 runs (20 atoms, 72 k-points): from 9 s (1 step) to 45 s (3 steps) on 16 vCPUs, summing to 2.6 min.", "r²SCAN+rVV10 single point with band energies, 3 runs (20 atoms, 36 k-points, bands at 42 k-points): 25 to 27 s each on 16 vCPUs (Intel Xeon), summing to 78 s.", "Together these used 62 vCPU-minutes."]}}